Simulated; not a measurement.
{"formula": "Ba3SiO5", "space_group": "I4/mcm", "property": "phonon-limited carrier mobility", "of": {"carriers": "electrons"}, "method": {"name": "An attempt at the iterated Boltzmann equation with all phonons and electron–phonon matrix elements in PBEsol at the structure given, dipoles and quadrupoles included, on bands that our own script fitted to HSE06's, without spin–orbit coupling", "program": "ABINIT 10.8.3, and our DFT code for HSE06's bands", "known_error": "In our tests it found imaginary phonons in several crystals that exist at 300 K, among them halides of silver and thallium, and cubic perovskites."}, "notes": ["The remaining notes are on the crystal's structure and ground state.", "The gap in r²SCAN is typically 20 to 30% too narrow, by our tests."], "caution": "Some of these results are doubtful; see the notes after them.", "values": {"drift_mobility_300K_cm2_per_V_s": null}, "structure": {"cell": {"a": 7.299, "c": 11.274}, "sites": [["Ba", "4a", 0, 0, 0.25], ["Ba", "8h", 0.1825, 0.6825, 0], ["Si", "4b", 0, 0.5, 0.25], ["O", "4c", 0, 0, 0], ["O", "16l", 0.1272, 0.6272, 0.3373]], "relaxed_in": "r²SCAN", "starting_structure": "a measured one from the Crystallography Open Database"}, "ground_state": {"method": "r²SCAN", "program": "our DFT code", "energy_above_hull_meV_per_atom": 0, "magnetic_order": "none"}, "notes_on_the_results": {"notes": ["No value is given, since the crystal has imaginary phonons in PBEsol at this structure, which wasn't relaxed in PBEsol. The crystal may distort, or be held by its atoms' own motion, or PBEsol may be wrong at this structure.", "The run's numbers follow all the same, and may be far off. Its mobility at 300 K came out at 2.6 cm²/(V s) as a mean over directions, with 1.1 in the basal plane and 5.6 along c. The imaginary phonons, which reach about 8.4i meV, are left out of the scattering. Real phonons near zero energy scatter too strongly, since nothing here stiffens them as the atoms' own motion would at 300 K.", "Of the electrons, 79% lie in one valley at the zone-boundary point k = (0, 0, 1) in the cell's reciprocal vectors and 21% in two valleys at the zone-boundary point k = (0.5, 0.5, 0) in the cell's reciprocal vectors (70 meV further from the gap). HSE06 can misplace one valley against another by 0.1 eV, which could change the mobility severalfold.", "Averaged over the electrons at 300 K, their conductivity mass is 1.77 mₑ as a mean over directions and their density-of-states mass, for all the valleys together, 2.89 mₑ. The mobility and that conductivity mass imply that they lose their momentum every 2.6 fs.", "With PBEsol's gap widened by 1.48 eV to HSE06's, the electronic permittivity is 3.4 as a mean over directions. The highest phonon has 118 meV.", "With a third as many wavevectors for the carriers, the mobility is 21% higher, so a finer mesh would probably lower it further.", "The electrons are scattered so strongly that they may be trapped as polarons and hop. Their mobility would then be far lower than this."]}, "run_times": {"this_property": ["ABINIT, PBEsol search for band valleys with its ground state (18 atoms): 43 min on 32 vCPUs (AMD EPYC).", "ABINIT, PBEsol DFPT electron–phonon coupling with its ground state and iterative Boltzmann mobilities, completed despite an imaginary phonon (18 atoms, 3×3×3 q-mesh, k-meshes up to 12×12×12 near the band edge): 10 h on 60 vCPUs (Intel Xeon)."]}}